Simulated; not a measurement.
{"formula": "Ca4Pt", "space_group": "I4_1/amd", "property": "relaxed structure and formation energy", "method": {"name": "r²SCAN", "program": "our DFT code", "known_error": "On alloys and other crystals with few anions or none in our tests, it missed measured formation enthalpies by 0.05 eV per atom and volumes by 1.5% on average. Its competing phases and elements may have used any of our builds. Put on one zero, their energies agreed within 0.13 meV per atom in nine of ten, but about one magnetic run in fifty ended in another state."}, "notes": ["A learned potential took the relaxation's first steps, and DFT finished it. No distortion of lower symmetry was looked for, except any that an order of spins or orbitals brings, so the crystal may be unstable against one.", "The values with spin–orbit coupling rest on a further run, with no atom moved. All the others leave it out. In our tests on six compounds, our DFT code and VASP differed by 0.01 eV per atom on average in the coupling's effect on the formation energy.", "The hull is built from a list of measured and predicted phases of these elements, in the same method. Most of those were relaxed by a learned potential and then loosely by DFT, which in a few left the potential's cell as it was.", "In our tests the cohesive energies of 22 transition metals missed by 0.4 eV per atom on average, and a compound carries its elements' errors in proportion.", "The states at the Fermi level are averaged over about 0.1 eV.", "The formation energy is relative to fcc Ca and fcc Pt."], "structure": {"origin_choice": 2, "cell": {"a": 9.166, "c": 8.232}, "sites": [["Ca", "16h", 0, 0.0528, 0.198], ["Pt", "4a", 0, 0.75, 0.125]], "relaxed_in": "r²SCAN", "before_relaxation": {"source": "a calculated one, made by putting other elements into a structure from the Materials Project or the Crystallography Open Database and relaxing it with the learned potential PET-OMat", "space_group": "I4_1/amd", "origin_choice": 2, "cell": {"a": 9.163, "c": 8.265}, "sites": [["Ca", "16h", 0, 0.0543, 0.1985], ["Pt", "4a", 0, 0.75, 0.125]]}}, "values": {"formation_energy_eV_per_atom": -0.507, "energy_above_hull_meV_per_atom": 11, "cohesive_energy_eV_per_atom": 3.31, "band_gap_eV": 0.0, "states_at_fermi_level_per_eV_per_atom": 0.59, "unenhanced_sommerfeld_coefficient_mJ_per_K2_per_mol_of_atoms": 1.4, "density_g_per_cm3": 3.41, "volume_Å3_per_atom": 34.58, "magnetic_order": "none", "formation_energy_with_spin_orbit_eV_per_atom": -0.488, "band_gap_with_spin_orbit_eV": 0.0, "states_at_fermi_level_with_spin_orbit_per_eV_per_atom": 0.62, "dimensions_of_bonding": 3, "is_polar": false, "nearest_neighbours_Å": {"Ca–Pt": 2.84}, "neighbours": {"Ca": "2 Pt at 2.84 and 3.21 Å and 2 Ca at 3.40 and 3.61 Å", "Pt": "8 Ca (4 at 2.84 and 4 at 3.21 Å) [distorted triangular dodecahedron]"}, "lowest_mixture_of_other_formulas": [{"formula": "Ca5Pt", "space_group": "Pnma", "share_of_atoms": 0.72, "formation_energy_eV_per_atom": -0.432, "structure_is_by_analogy": true}, {"formula": "Ca5Pt2", "space_group": "C2/c", "share_of_atoms": 0.28, "formation_energy_eV_per_atom": -0.738, "structure_is_from": "the Materials Project"}], "energy_above_that_mixture_meV_per_atom": 11}, "notes_on_the_results": {"notes": ["Another structure of this formula, one from Alexandria in space group Cmce, lies 15 meV per atom above the crystal.", "The relaxation ended with a net 0.19 μB in its cell of 10 atoms, which counts as only a trace, so the final run had no spin."]}, "run_times": {"relaxation_and_ground_state": ["The learned potential PET-MAD, first guess at the structure, which DFT may not use (10 atoms): 16 s on 4 vCPUs (AMD EPYC).", "Our DFT code, r²SCAN single point, 4 runs (10 atoms): from 13 s (5×5×5 k-mesh, light settings) to 35 s (5×5×5 k-mesh, spin-polarised, light settings) on 4 vCPUs (AMD EPYC), summing to 86 s.", "Our DFT code, r²SCAN relaxation (10 atoms, 5×5×5 k-mesh, spin-polarised, 5 steps): 27 s on 16 vCPUs (AMD EPYC).", "Our DFT code, r²SCAN single point with band energies (10 atoms, 5×5×5 k-mesh, bands at 66 k-points): 9 s on 16 vCPUs (AMD EPYC).", "Our DFT code, r²SCAN single point with density of states (10 atoms, 4×4×4 k-mesh, 8×8×8 k-mesh for the density of states): 30 s on 4 vCPUs (AMD EPYC).", "Our DFT code, r²SCAN+SOC single point with density of states (10 atoms, 4×4×4 k-mesh, 8×8×8 k-mesh for the density of states): 25 s on 16 vCPUs (AMD EPYC).", "Together these used 25 vCPU-minutes."]}}